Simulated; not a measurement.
{"formula": "YSc2Ag4Si4", "space_group": "Immm", "property": "plasma frequency and Fermi velocity", "method": {"name": "r²SCAN", "program": "The DFT code and BoltzTraP2 26.3.1", "known_error": "In our tests on 28 metals, its plasma frequencies missed the measured ones by 13% in the median and were mostly too high, most of all in the magnets Fe and FeSn, at 1.7 and 2.6 times the measured."}, "notes": ["BoltzTraP2 interpolated the bands from 454 irreducible k-points. The sums over the Fermi surface are at 300 K, without spin–orbit coupling. The plasma frequency is Drude's, unscreened. All electrons are taken to have one mean free path λ, which isn't calculated. Correlations that make electrons heavier are left out."], "structure": {"cell": {"a": 4.098, "b": 7.019, "c": 13.762}, "sites": [["Y", "2a", 0, 0, 0], ["Sc", "4j", 0.5, 0, 0.3777], ["Ag", "8l", 0, 0.3006, 0.3301], ["Si", "4h", 0, 0.1707, 0.5], ["Si", "4i", 0, 0, 0.2214]], "relaxed_in": "r²SCAN", "starting_structure": "a calculated one from the Open Quantum Materials Database"}, "values": {"plasma_frequency_eV": 2.87, "rms_fermi_velocity_1e5_m_per_s": 4.9, "resistivity_times_mean_free_path_1e-16_ohm_m2": 32.2, "lowest_plasma_frequency_eV": 1.99, "highest_plasma_frequency_eV": 3.53, "resistivity_times_mean_free_path_along_best_axis_1e-16_ohm_m2": 24.2, "resistivity_times_mean_free_path_along_worst_axis_1e-16_ohm_m2": 62.8}, "ground_state": {"method": "r²SCAN", "program": "dft", "energy_above_hull_meV_per_atom": 33, "magnetic_order": "none"}, "notes_on_the_results": {"notes": ["The plasma frequency is 3.53 eV along a, 2.89 along b and 1.99 along c, with a root mean square of 2.87. On their own k-mesh, these sums have 0.24 states per eV and atom at the Fermi level.", "The resistivity times λ is 24.2 × 10⁻¹⁶ Ω m² along a, 27.9 along b and 62.8 along c, with a harmonic mean of 32.2."]}, "run_times": {"this_property": ["r²SCAN single point with band energies, 5 runs (11 atoms, 240 k-points): from 10 s (bands at 77 k-points) to 20 s (bands at 320 k-points) on 16 vCPUs (AMD EPYC), summing to 80 s.", "BoltzTraP2, band interpolation and Boltzmann transport, 3 runs (11 atoms, 4 bands): from 4 s (77 irreducible k-points) to 4 s (454 irreducible k-points) on 4 vCPUs (AMD EPYC), summing to 12 s.", "Together these used 22 vCPU-minutes."]}}